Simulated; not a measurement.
{"formula": "NiCu12Au3", "space_group": "P4/mmm", "property": "orbital make-up of the electronic states", "method": {"name": "r²SCAN, with Löwdin's projections of the states", "program": "our DFT code", "known_error": "In our tests on 61 crystals, our DFT code and VASP agreed within 0.05 eV on a centre and 1 point on a share nine times in ten, but another choice of orbitals often changes a share by 10 to 60% of itself, and typically moves a centre by 0.1 eV, or by 0.3 for an early metal's d and 0.7 for a metal's p."}, "notes": ["Our DFT code projects the states on free atoms' orbitals, made orthogonal by Löwdin's method, and our own script averages over energy, so counts and shares are approximate.", "A shell's centre is the mean energy of the middle 80% of its filled states, over all its element's atoms, and its marks are the means around their 10% and 90% points. Its count includes its share of the bonds, so a formally empty shell has one too.", "Energies are from the Fermi level, and states are counted down to −12 eV. A shell may have gaps between its marks, so its centre is a mean and needn't be a level. Weight in a distant band can pull a mark far out, and the centre too.", "Densities of states are of both spins, and are converged to about 5%, except beside narrow peaks and in dips. Those at the Fermi level are averaged over about 0.1 eV, so beside a steep edge they take in its tail.", "These states are calculated without spin–orbit coupling, which would split Au 5d."], "caution": "Some of these results are doubtful; see the notes after them.", "structure": {"cell": {"a": 3.705, "c": 14.623}, "sites": [["Ni", "1a", 0, 0, 0], ["Cu", "1c", 0.5, 0.5, 0], ["Cu", "1d", 0.5, 0.5, 0.5], ["Cu", "2h", 0.5, 0.5, 0.2416], ["Cu", "4i", 0, 0.5, 0.1133], ["Cu", "4i", 0, 0.5, 0.3711], ["Au", "1b", 0, 0, 0.5], ["Au", "2g", 0, 0, 0.2424]], "relaxed_in": "r²SCAN", "starting_structure": "a calculated one from the Alexandria database"}, "values": {"filled_shells": {"Ni 3d": {"electrons_per_atom": 9.0, "centre_eV": -1.4, "lower_mark_eV": -3.6, "upper_mark_eV": -0.6}, "Cu 3d": {"electrons_per_atom": 9.8, "centre_eV": -2.77, "lower_mark_eV": -4.4, "upper_mark_eV": -1.6}, "Au 5d": {"electrons_per_atom": 9.7, "centre_eV": -5.29, "lower_mark_eV": -6.5, "upper_mark_eV": -2.4}}, "states_at_the_fermi_level_per_eV_per_atom": 0.24, "mean_states_per_eV_per_atom_in_ranges_from_the_fermi_level": {"−1.5 to 0 eV": 0.66, "−0.3 to 0 eV": 0.25, "0 to 0.3 eV": 0.25, "0 to 1.5 eV": 0.27}, "shares_at_the_fermi_level_percent": {"Cu 3d": 24, "Ni 3d": 12, "Au 5d": 5, "the rest": 59}, "states_at_the_fermi_level_per_eV_per_atom_of_its_element": {"Ni 3d": 0.46, "Cu 3d": 0.076, "Au 5d": 0.058}}, "ground_state": {"method": "r²SCAN", "program": "our DFT code", "energy_above_hull_meV_per_atom": 6, "magnetic_order": "none"}, "notes_on_the_results": {"notes": ["Within 1.5 eV of the Fermi level the density of states, per eV and atom and averaged over about 0.1 eV, is highest (1.22) at −0.95 eV. It stays above half of that from −1.28 to −0.58 eV. Within 1.5 eV of the Fermi level it is lowest (0.24) at +0.05 eV.", "The rest of the states lies in shells that aren't named, such as most elements' outer s, or in no orbital, as between the atoms. At the Fermi level it is so large that the named shells are a poor description. Most metals' empty p shells aren't projected on, so their neighbours' counts and shares take in part of that weight."]}, "run_times": {"this_property": ["Our DFT code, r²SCAN single point with density of states (16 atoms, 300 k-points, 1,620-point k-mesh for the density of states): 31 s on 16 vCPUs (AMD EPYC)."]}}